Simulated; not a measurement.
{"formula": "Li5UO5", "space_group": "C2/m", "property": "band gap", "method": {"name": "HSE06, without phonons or spin–orbit coupling", "program": "dft", "known_error": "We have no test on such magnets, and in our tests on four magnetic dioxides of actinides HSE06 missed the measured gap by 0.3 eV on average."}, "notes": ["Whether the gap is direct is judged in the zone of the magnetic cell, which is twice as large as the crystal's primitive cell and folds its bands.", "Spin–orbit coupling, which is left out, splits a partly filled f shell, and may change this gap markedly.", "The remaining notes are on the crystal's structure and ground state.", "The ground state's moments on uranium are the spins alone, without the orbital moments that spin–orbit coupling brings. The real moments on uranium, and their order, may be quite different, or they may vanish.", "r²SCAN+U can choose the wrong magnetic order, or give one to a crystal that really has none."], "structure": {"cell": {"a": 10.051, "b": 4.341, "c": 6.04, "beta": 110.93}, "sites": [["Li", "2a", 0, 0, 0], ["Li", "4i", 0.2823, 0, 0.1553], ["Li", "4i", 0.3104, 0, 0.6401], ["U", "2c", 0, 0, 0.5], ["O", "2d", 0, 0.5, 0.5], ["O", "4i", 0.1485, 0, 0.3173], ["O", "4i", 0.1716, 0, 0.8233]], "relaxed_in": "r²SCAN+U (U = 1 eV on uranium)", "starting_structure": "a calculated one from the Alexandria database"}, "values": {"band_gap_eV": 3.89, "gap_type": "indirect, but nearly direct", "least_direct_gap_eV": 3.9, "band_gap_with_spin_orbit_eV": null, "sizes_of_the_largest_moments_within_atomic_spheres_μB": {"U": 0.85}}, "ground_state": {"method": "r²SCAN+U", "program": "dft", "energy_above_hull_meV_per_atom": 12, "band_gap_eV": 2.7, "band_gap_with_spin_orbit_eV": 2.31, "magnetic_order": "antiferromagnetic"}, "notes_on_the_results": {"notes": ["HSE06 with spin–orbit coupling isn't set up here for magnets. The change that the coupling makes in r²SCAN+U would leave a gap of 3.51 eV, but what it does to this partly filled shell there needn't hold in HSE06."]}, "run_times": {"this_property": ["HSE06 single point with band energies, 2 runs (22 atoms, 32 k-points, bands at 6 k-points, spin-polarised): 6.5 to 8.6 min each on 16 vCPUs (Intel Xeon).", "PBEsol+U single point, 2 runs (22 atoms, 12 k-points, spin-polarised): 6 to 19 s each on 4 vCPUs.", "PBEsol+U search for the lowest filling of the orbitals (22 atoms, 12 k-points, spin-polarised, light settings): 11 s on 4 vCPUs (Intel Xeon).", "Together these used 4.0 vCPU-hours."]}}